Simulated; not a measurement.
{"formula": "Ca3Ga2P4", "space_group": "C2/c", "property": "surface energy and band edges", "of": {"face": "(1 1 0)", "termination": "Ca, with P at 0.41 Å beneath it as cut"}, "method": {"name": "r²SCAN on a slab, with HSE06 for the band edges that are marked so", "program": "dft", "known_error": "In our tests on ten faces, ionisation energies were on average 0.4 eV off in HSE06 and 0.8 in r²SCAN, and up to 1.1 and 1.7 too low (MgO), and seven faces' affinities 0.3 and 0.4 eV off on average, and up to 0.9 and 1.2; the surface energy is untested."}, "notes": ["The cut parts a slightly buckled plane of atoms, and a face that ends in the whole plane can have very different values.", "The cut breaks 11.6 Ca–P (2.90 to 2.95 Å) and 3.9 Ga–P (2.42 Å) bonds per nm², for the two new faces together.", "The slab is bare and stoichiometric. A learned potential (PET-OMat) chose its cut and starting positions, from which r²SCAN relaxed it, with its middle held. A reconstruction may have been missed.", "The remaining notes are on the crystal's structure and ground state.", "The gap in r²SCAN is typically 20 to 30% too narrow, by our tests."], "structure": {"cell": {"a": 12.619, "b": 9.851, "c": 6.454, "beta": 91.02}, "sites": [["Ca", "4e", 0, 0.1004, 0.25], ["Ca", "8f", 0.1215, 0.3728, 0.9759], ["Ga", "8f", 0.2026, 0.1213, 0.5918], ["P", "8f", 0.1141, 0.3279, 0.4785], ["P", "8f", 0.1539, 0.088, 0.9382]], "relaxed_in": "r²SCAN", "starting_structure": "a calculated one from the Materials Project", "slab": {"atoms": 54, "thickness_A": 23.3, "surface_cell": {"a": 6.45, "b": 8.0, "gamma": 89.2}}}, "values": {"surface_energy_J_per_m2": 0.82, "ionisation_energy_eV": 3.32, "electron_affinity_eV": 2.01, "ionisation_energy_hse06_eV": 3.5, "electron_affinity_hse06_eV": 1.82, "gap_at_face_eV": 1.31, "tensile_surface_stress_averaged_over_directions_N_per_m": 0.5, "outer_atoms_move_out_from_slab_middle_A": {"Ca": -0.2}}, "ground_state": {"method": "r²SCAN", "program": "dft", "energy_above_hull_meV_per_atom": 0, "magnetic_order": "none"}, "notes_on_the_results": {"notes": ["Another cut of this face gives 0.8 J/m²."]}, "run_times": {"this_property": ["The learned potential PET-OMat, first guess at the structure, which DFT may not use (18 atoms): 9 s on 4 vCPUs (AMD EPYC).", "The learned potential PET-OMat, screening and relaxations of candidate slabs, 3 runs (at most 128 atoms): from 52 s (1 face) to 4.2 min (14 faces) on 16 vCPUs, summing to 6.3 min.", "r²SCAN relaxation in a fixed cell, 10 runs (cell with vacuum): from 17 s (36 atoms, 6 k-points, 5 steps) to 1.9 min (108 atoms, 4 k-points, 6 steps) on 16 vCPUs (AMD EPYC), summing to 5.8 min.", "r²SCAN single point, 11 runs (cell with vacuum): from 14 s (36 atoms, 12 k-points) to 58 s (108 atoms, 6 k-points) on 16 vCPUs (AMD EPYC), summing to 4.8 min.", "r²SCAN single point, 7 runs: from 21 s (18 atoms, 54 k-points) to 36 s (36 atoms, 4 k-points, cell with vacuum) on 4 vCPUs (AMD EPYC), summing to 3.3 min.", "r²SCAN single point with band energies, 5 runs (cell with vacuum): from 48 s (54 atoms, 12 k-points, bands at 14 k-points) to 2.3 min (108 atoms, 6 k-points, bands at 12 k-points) on 16 vCPUs (AMD EPYC), summing to 6.1 min.", "r²SCAN single point with band energies, 2 runs (18 atoms, bands at 1 k-point): 15 s (30 k-points) and 20 s (50 k-points) on 4 vCPUs (AMD EPYC).", "HSE06 single point with band energies (18 atoms, 50 k-points, bands at 3 k-points): 31 s on 32 vCPUs (AMD EPYC).", "HSE06 single point (72 atoms, 2 k-points, cell with vacuum): 36 min on 32 vCPUs (AMD EPYC).", "HSE06 single point, 4 runs (36 atoms, 4 k-points, cell with vacuum): 7.6 to 13 min each on 16 vCPUs (AMD EPYC), summing to 41 min.", "Together these used 37 vCPU-hours.", "These runs were for 5 cuts of its faces together."]}}